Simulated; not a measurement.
{"formula": "Zr2NiPdAg2In2", "space_group": "P-4m2", "property": "relaxed structure and formation energy", "method": {"name": "r²SCAN", "program": "dft", "known_error": "On alloys and other crystals with few anions or none in our tests, it missed measured formation enthalpies by 0.05 eV per atom and volumes by 1.5% on average. Its competing phases and elements may have used any of our builds. Put on one zero, their energies agreed within 0.13 meV per atom in nine of ten, but about one magnetic run in fifty ended in another state."}, "notes": ["A learned potential took the relaxation's first steps, and DFT finished it. No distortion of lower symmetry was looked for, except any that an order of spins or orbitals brings, so the crystal may be unstable against one.", "The hull is built from a list of measured and predicted phases of these elements, in the same method. Most of those were relaxed by a learned potential and then loosely by DFT, which in a few left the potential's cell as it was.", "In our tests the cohesive energies of 22 transition metals missed by 0.4 eV per atom on average, and a compound carries its elements' errors in proportion.", "The states at the Fermi level are averaged over about 0.1 eV.", "A label such as Ag1 counts that element's sites, in the structure's order.", "Our list of phases has no other structure of this formula, so none was compared."], "structure": {"cell": {"a": 4.636, "c": 6.669}, "sites": [["Zr", "2g", 0, 0.5, 0.241], ["Ni", "1a", 0, 0, 0], ["Pd", "1c", 0.5, 0.5, 0.5], ["Ag", "1b", 0.5, 0.5, 0], ["Ag", "1d", 0, 0, 0.5], ["In", "2g", 0, 0.5, 0.7552]], "relaxed_in": "r²SCAN", "before_relaxation": {"source": "a calculated one from the Open Quantum Materials Database", "space_group": "P-4m2", "cell": {"a": 4.682, "c": 6.709}, "sites": [["Zr", "2g", 0, 0.5, 0.241], ["Ni", "1a", 0, 0, 0], ["Pd", "1c", 0.5, 0.5, 0.5], ["Ag", "1b", 0.5, 0.5, 0], ["Ag", "1d", 0, 0, 0.5], ["In", "2g", 0, 0.5, 0.755]]}}, "values": {"formation_energy_eV_per_atom": -0.365, "energy_above_hull_meV_per_atom": 77, "cohesive_energy_eV_per_atom": 4.2, "band_gap_eV": 0.0, "states_at_fermi_level_per_eV_per_atom": 0.38, "unenhanced_sommerfeld_coefficient_mJ_per_K2_per_mol_of_atoms": 0.9, "density_g_per_cm3": 9.19, "volume_Å3_per_atom": 17.91, "magnetic_order": "none", "dimensions_of_bonding": 3, "is_polar": false, "nearest_neighbours_Å": {"Zr–Ag": 2.82, "Zr–Ni": 2.82, "Ag–In": 2.84, "Ni–In": 2.84, "Pd–In": 2.88}, "neighbours": {"Zr": "2 Ni at 2.82 Å, 4 Ag (2 at 2.82 and 2 at 2.89 Å), 2 Pd at 2.89 Å and 6 In (1 at 3.24, 4 at 3.28 and 1 at 3.43 Å)", "Ni": "4 Zr at 2.82 Å, 4 In at 2.84 Å and 6 Ag (4 at 3.28 and 2 at 3.33 Å)", "Pd": "4 In at 2.88 Å, 4 Zr at 2.89 Å and 6 Ag (4 at 3.28 and 2 at 3.33 Å)", "Ag1": "4 Zr at 2.82 Å, 4 In at 2.84 Å, 4 Ni at 3.28 Å and 2 Pd at 3.33 Å", "Ag2": "4 In at 2.88 Å, 4 Zr at 2.89 Å, 4 Pd at 3.28 Å and 2 Ni at 3.33 Å", "In": "2 Ni at 2.84 Å, 4 Ag (2 at 2.84 and 2 at 2.88 Å), 2 Pd at 2.88 Å and 6 Zr (1 at 3.24, 4 at 3.28 and 1 at 3.43 Å)"}, "lowest_mixture_of_other_formulas": [{"formula": "ZrPdIn", "space_group": "P-62c", "share_of_atoms": 0.375, "formation_energy_eV_per_atom": -0.683, "structure_is_from": "our own calculations"}, {"formula": "Ag7In", "space_group": "Fm-3m", "share_of_atoms": 0.286, "formation_energy_eV_per_atom": -0.032, "structure_is_from": "Alexandria"}, {"formula": "Zr2Ni2In", "space_group": "P4/mbm", "share_of_atoms": 0.179, "formation_energy_eV_per_atom": -0.546, "structure_is_from": "the Materials Project"}, {"formula": "ZrNiIn", "space_group": "Pmma", "share_of_atoms": 0.161, "formation_energy_eV_per_atom": -0.497, "structure_is_from": "Alexandria"}], "energy_above_that_mixture_meV_per_atom": 77}, "notes_on_the_results": {"notes": ["The formation energy is relative to ω-Zr (lower in r²SCAN than its usual form), ferromagnetic fcc Ni, fcc Pd (ferromagnetic in r²SCAN, unlike the real metal; the moments lower that metal by about 10 meV per Pd atom), fcc Ag and tetragonal In.", "No lower state came from starting with parallel or opposed spins."]}, "run_times": {"relaxation_and_ground_state": ["The learned potential PET-OMat, first guess at the structure, which DFT may not use (8 atoms): 11 s on 4 vCPUs (AMD EPYC).", "r²SCAN single point, 10 runs: from 11 s (8 atoms, 216 k-points, light settings) to 52 s (16 atoms, 128 k-points, spin-polarised, light settings) on 4 vCPUs (AMD EPYC), summing to 4.2 min.", "r²SCAN single point (16 atoms, 108 k-points, spin-polarised, light settings): 18 s on 16 vCPUs (AMD EPYC).", "r²SCAN relaxation (8 atoms, 256 k-points, 4 steps): 23 s on 4 vCPUs (AMD EPYC).", "r²SCAN relaxation (8 atoms, 640 k-points, 4 steps): 13 s on 16 vCPUs (AMD EPYC).", "r²SCAN single point with band energies (8 atoms, 294 k-points, bands at 157 k-points): 31 s on 4 vCPUs (AMD EPYC).", "Together these used 29 vCPU-minutes."]}}